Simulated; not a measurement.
{"title": "Diffusion of Fe through TaB₂, by Ta vacancies", "series": ["Fe in conducting borides, oxides and phosphides, on a metal's site", "Guests in TaB₂, on the Ta site"], "method": "Plane-wave PAW DFT in our DFT code, in a neutral periodic cell of the ideal crystal, of fixed size, at 0 K, with no zero-point energy or spin–orbit coupling. The learned potential PET-OMat-S 1.0 proposed starting structures, and gives none of the values. r²SCAN relaxed them with quicker settings: a 2×2×2 k-mesh, a smearing of 0.2 eV, coarser grids, larger cores for a host's late metals, and plane waves that fade out around 390 eV. r²SCAN's energies are single points at those structures, on a 6×6×5 mesh (interpolated from a coarser one) with that cutoff at 510 eV and a search for lower electronic and magnetic states, and are extrapolated from a smearing of 0.1 eV to none. PBEsol, RPBE and optB86b-vdW gave single points on the coarse mesh, with spin only where r²SCAN has moments and with those structures stretched to each one's own lattice, and take r²SCAN's correction for the mesh. Tantalum has 13 valence electrons.", "search": "The potential found 17 forms and tried 96 paths between them. r²SCAN then made 20 relaxations, screened the saddles that could matter by single points, and made 8 climbing-image elastic bands, from bent starts. No saddle's vibrations were calculated. The search allows one vacancy, within 5.6 Å of the guest, and at most one host atom on a wrong site, so it leaves out clusters of vacancies. This is diffusion through the perfect lattice, while in a real film grain boundaries are often much faster.", "definitions": "The migration barrier is the highest saddle of the lowest path found on which the guest can travel without end, over the defect's lowest form. The pair has to travel as a whole, so the vacancy must also get round the guest, or leave it and come back. A binding energy is positive where the two attract. The activation energies are the highest saddle over the lone guest on its site, with and without the cost of making the vacancy, and hold at low temperature while few guests are paired. But where a vacancy costs less than the binding energy, most guests on these sites are paired in equilibrium, so the one with equilibrium vacancies counts from the pair, and equals the migration barrier. Clusters aren't allowed for. A guest that prefers another sort of site has to pay that difference too. A removed host atom joins its own pure element (body-centred cubic Ta; α-rhombohedral B), so energies for different sites aren't for one equilibrium. A relaxation volume is by how much the defect would swell the crystal at a fixed shape (which the bulk modulus also assumes), and directions are on the conventional cell's three axes.", "known_errors": "Against measurements, the main method's activation energies with equilibrium vacancies, taken at a pure element's chemical potential or midway between the two and not at these records' narrower limits, were 51% off on average (2.25 eV, and at worst 101% too high, for Mo in MoSi₂) for 10 cases in TiC, ZrC, NbC, NiAl, MoSi₂, TiSi₂, CoSi₂ and TiN, and 9 were too high. That misses our mark for the values. The other functionals erred alike. The cell's size and the search's limits explain a part. The rest, which wasn't tested, is probably that real samples are off stoichiometry, and diffuse by clusters of defects or along boundaries. So diffusion in a real film may be many decades faster. The barrier wasn't checked apart from the other terms. In tests, a final mesh 1.6 times as dense moved 9 barriers by 0.01 eV on average (0.4% of their size, and 0.03 eV at most), and 21 vacancies' formation energies by 0.03 eV on average (1.4% of their size, and 0.13 eV at most). Cells of twice the size moved 14 barriers by 0.09 eV on average (3.0% of their size, and 0.39 eV at most), and 12 vacancies' formation energies by 0.07 eV on average (2.3% of their size, and 0.29 eV at most). VASP in our DFT code's place moved 7 barriers by 0.01 eV on average (0.3% of their size, and 0.02 eV at most), and 4 vacancies' formation energies by 0.01 eV on average (0.3% of their size, and 0.02 eV at most). The search can miss a lower path or form. Of 53 routes that a test searched again, twice as hard and with other potentials, 4 ended with a saddle or a resting form over 0.1 eV lower, and 2 with one that much higher, by up to 23% of the barrier. Binding energies are less sure in proportion. The denser mesh moved 7 of them by 0.03 eV on average (9% of their size, and 0.06 eV at most), and the larger cells moved 10 by 0.04 eV (10%, and 0.14 eV at most).", "doubts": ["Some of these results are doubtful; see the notes after them."], "host": {"name": "TaB₂", "structure": "AlB₂ type", "space_group": "P6/mmm (191)", "r²SCAN lattice constants, Å": [3.09, 3.09, 3.304], "r²SCAN bulk modulus, GPa": 315, "supercell": "192 sites, at least 12.36 Å from their images", "formation energy, eV per atom": {"r²SCAN": -0.68, "PBEsol": -0.71, "RPBE": -0.63, "optB86b-vdW": -0.66}, "r²SCAN mean Bader charges, e": {"Ta": 1.52, "B": -0.76}}, "values": {"migration barrier, eV": {"r²SCAN": 4.92, "PBEsol": 5.08, "RPBE": 4.64, "optB86b-vdW": 4.71}, "vacancy's formation energy, eV": {"against pure Ta": {"r²SCAN": 0.17, "PBEsol": 0.76, "RPBE": 0.18, "optB86b-vdW": 0.42}}, "binding energy of the lowest pair, eV": {"r²SCAN": -0.02, "PBEsol": -0.08, "RPBE": -0.09, "optB86b-vdW": -0.09}, "activation energy at a fixed concentration of vacancies, eV": {"r²SCAN": 4.94, "PBEsol": 5.16, "RPBE": 4.73, "optB86b-vdW": 4.81}, "r²SCAN binding energy of a pair 5.35 Å apart, eV": -0.02, "the path's highest hop that moves the guest": {"in which": "the guest moves 2.85 Å", "its top over the lowest pair, eV": {"r²SCAN": 1.23, "PBEsol": 1.89, "RPBE": 1.58, "optB86b-vdW": 1.72}}, "directions": "That barrier is for travel within the (0 0 1) plane or any equivalent. A vacancy that goes further than 5.6 Å from the guest wasn't tried, and might open more directions at that barrier.", "migration barrier in all three dimensions (an upper bound), eV": {"r²SCAN": 6.95, "PBEsol": 6.95, "RPBE": 6.52, "optB86b-vdW": 6.69}, "agreement": "r²SCAN, PBEsol, RPBE and optB86b-vdW put the migration barrier from 4.64 to 5.08 eV, a spread of 9% of r²SCAN's value."}, "rates": {"about": "Each is log₁₀ of a rate in s⁻¹, as ν exp(−E/kT) with that functional's energy. ν is 3.6 THz, the frequency in a sine-shaped well of the limiting hop's r²SCAN height, length and mass. That leaves out the entropy and the number of equivalent hops, which can add two or more decades, and an error of 0.1 eV is 0.75 decades at 400 °C.", "one pair's passages over the highest saddle": {"100 °C": {"r²SCAN": -53.9, "PBEsol": -56.0, "RPBE": -50.2, "optB86b-vdW": -51.1}, "400 °C": {"r²SCAN": -24.3, "PBEsol": -25.5, "RPBE": -22.2, "optB86b-vdW": -22.7}, "800 °C": {"r²SCAN": -10.6, "PBEsol": -11.3, "RPBE": -9.2, "optB86b-vdW": -9.6}}}, "the lowest form, in r²SCAN": {"form": "The guest is on a site of Ta, 0.59 Å from its centre. Empty site: Ta (5.4 Å from the guest).", "guest's nearest atoms' distances, Å": {"B": [2.09, 2.09, 2.09, 2.09, 2.09, 2.1]}, "guest's Bader charge, e": 0.58, "guest's Bader volume, Å³": 9.4, "guest's moment, μB": 1.9, "relaxation volume, Å³": -5.5, "guest's moment in the other methods, μB": {"PBEsol": 0.0, "RPBE": 0.39, "optB86b-vdW": 0.0}, "atoms around the guest (x y z from it, Å)": "B -1.55 -0.89 1.09; B 1.55 -0.89 1.09; B 0.00 1.79 1.08; B 1.55 0.90 1.08; B -1.55 0.90 1.08; B 0.00 -1.80 1.08; Ta 0.00 0.00 2.75; B 1.51 -0.87 -2.21; B -1.51 -0.87 -2.21; B -1.52 0.88 -2.21; B 1.52 0.88 -2.21; B 0.00 1.76 -2.21; B 0.00 -1.76 -2.21; Ta -3.08 0.00 -0.59; Ta 3.08 0.00 -0.59; Ta 1.53 -2.68 -0.59; Ta -1.53 -2.68 -0.59; Ta 1.54 2.67 -0.60; Ta -1.54 2.67 -0.60"}, "the highest saddle, in r²SCAN": {"on a hop in which": "an atom of Ta moves 3.05 Å", "that atom's nearest atoms' distances, Å": {"B": [2.08, 2.08, 2.36, 2.36, 2.4, 2.4, 2.41, 2.41], "Fe": [2.53]}, "guest's nearest atoms' distances, Å": {"B": [2.05, 2.05, 2.22, 2.22, 2.27, 2.28, 2.66], "Ta": [2.53, 2.63, 2.66]}, "guest's Bader charge, e": 0.3, "guest's Bader volume, Å³": 9.5, "guest's moment, μB": 1.45, "relaxation volume, Å³": 0.5, "guest's moment in the other methods, μB": {"PBEsol": 0.0, "RPBE": 0.0, "optB86b-vdW": 0.0}, "atoms around the guest (x y z from it, Å)": "B -1.04 0.55 1.68; B -1.04 0.55 -1.68; B 0.51 1.39 1.65; B 0.51 1.39 -1.65; B -0.99 -1.21 1.65; B -0.99 -1.21 -1.66; Ta 2.15 -1.32 0.00; Ta -1.08 2.39 0.00; B 2.06 0.44 1.63; Ta -2.64 -0.34 -0.01; B 2.06 0.44 -1.64; B 0.60 -2.09 1.65; B 0.60 -2.09 -1.66; Ta 2.05 2.21 0.00; Ta -0.91 -2.95 0.00; B 2.08 -1.26 2.07; B 2.08 -1.26 -2.08; B -2.59 1.44 1.66; B -2.59 1.44 -1.67; Ta 0.50 -0.34 3.43; Ta 0.50 -0.34 -3.43"}, "path": {"about": "Energies here are r²SCAN's with the quicker settings, over form A, which is the lowest with the final ones. These hops can be repeated without end, and each round advances the guest by 1.55 Å along [1 0 0] on average.", "forms": {"A": {"energy, eV": 0.0, "form": "The guest is on a site of Ta, 0.59 Å from its centre. Empty site: Ta (5.4 Å from the guest)."}, "B": {"energy, eV": 0.37, "form": "The guest is on a site of Ta, 0.4 Å from its centre. Empty site: Ta (3.0 Å from the guest)."}}, "hops": [{"from": "B", "to": "B", "in which": "an atom of Ta moves 3.05 Å", "top, eV": 4.88}, {"from": "B", "to": "B", "in which": "the guest moves 2.85 Å", "top, eV": 1.18}]}, "notes_on_the_results": {"doubts": ["In r²SCAN this ideal crystal would gain by forming vacancies at any chemical potentials, so a real one probably differs from it, and nothing is given for an equilibrium.", "A host atom's hop limits the path, and atoms can take wrong sites well under its top. Cycles with two host atoms on wrong sites weren't tried, so the barrier is an upper bound."]}, "run_times": ["r²SCAN relaxation of the perfect supercell, in our DFT code (192 atoms): 106 s on 16 vCPUs (AMD EPYC).", "r²SCAN single points at the full cutoff, on the fine mesh with a search for lower electronic states, and on the coarse mesh, in our DFT code, 2 runs (191 to 192 atoms): 497 to 522 s each on 32 vCPUs (AMD EPYC).", "single points in PBEsol, RPBE, optB86b-vdW, in our DFT code, 2 runs (191 to 192 atoms): 275 to 347 s each on 8 vCPUs (AMD EPYC).", "relaxations of a reference crystal or molecule in each functional, in our DFT code, 8 runs (1 to 36 atoms): 5 to 52 s each on 8 vCPUs (AMD EPYC).", "a search for forms and paths with the learned potential PET-OMat-S 1.0, which only proposes structures (191 atoms): 2,070 s on 8 vCPUs (Intel Xeon).", "a stretch of the search for the lowest path, which is many r²SCAN relaxations and elastic bands, in our DFT code (191 atoms): 1,137 s on one H100.", "r²SCAN single points at the full cutoff, on the fine mesh with a search for lower electronic states, and on the coarse mesh, in our DFT code, 5 runs (191 to 192 atoms): 34 to 48 s each on one H100.", "single points in PBEsol, RPBE, optB86b-vdW, in our DFT code, 2 runs (191 to 192 atoms): 33 to 126 s each on one H100.", "a search for single sites' forms with the learned potential PET-OMat-S 1.0, which only proposes structures, 2 runs (191 to 192 atoms): 279 to 785 s each on 4 vCPUs (AMD EPYC).", "r²SCAN relaxations of one site, in our DFT code, 2 runs (191 to 192 atoms): 107 to 1,492 s each on 8 vCPUs (AMD EPYC, AMD EPYC 9755)."]}